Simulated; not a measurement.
{"formula": "TlIn2AlF6", "space_group": "P-1", "property": "effective masses", "method": {"name": "r²SCAN without spin–orbit coupling or phonons, as the bare bands' conductivity masses, averaged over each edge's carriers at 300 K", "program": "The DFT code and BoltzTraP2 26.3.1", "known_error": "In our tests against HSE06 with spin–orbit coupling, r²SCAN's mean masses were 8% off for the electrons of 12 semiconductors and 13% off for the holes of nine, which were mostly too light."}, "notes": ["A carrier's mass is the harmonic mean over directions.", "The distance to the next band is the least at one k-point, among the states within 0.1 eV of the edge.", "Spin–orbit coupling on its heavy atoms can change the masses markedly.", "Coordinates of k are in the reciprocal axes of the conventional cell.", "The remaining notes are on the crystal's structure and ground state.", "Without spin–orbit coupling, the gap in r²SCAN of a halide of Tl or Pb is typically about 10% too narrow.", "With spin–orbit coupling a gap in r²SCAN is usually too narrow, so it needn't be nearer the real one than the gap without."], "caution": "The crystal's structure or ground state is in some doubt; see the notes after the results.", "structure": {"cell": {"a": 5.523, "b": 5.573, "c": 6.704, "alpha": 71.84, "beta": 70.37, "gamma": 62.24}, "sites": [["Tl", "1a", 0, 0, 0], ["In", "2i", 0.2368, 0.2424, 0.2792], ["Al", "1h", 0.5, 0.5, 0.5], ["F", "2i", 0.2206, 0.3699, 0.6091], ["F", "2i", 0.2578, 0.8318, 0.5782], ["F", "2i", 0.3985, 0.6159, 0.2484]], "relaxed_in": "r²SCAN", "starting_structure": "a calculated one from the Alexandria database"}, "values": {"electron_mass_mₑ": 0.52, "electron_masses_by_direction_mₑ": {"at 16° from [101]": 0.39, "at 27° from [1−1−1]": 0.47, "at 16° from [11−1]": 0.88}, "electron_density_of_states_mass_mₑ": 0.84, "effective_density_of_conduction_states_at_300_K_per_cm3": 1.9e+19, "conduction_bottom_at": "near k = (0.16, −0.27, 0.46)", "distance_to_the_next_conduction_band_eV": 1.26, "hole_mass_mₑ": 1.1, "hole_masses_by_direction_mₑ": {"at 18° from [111]": 0.54, "at 18° from [1−1−1]": 1.4, "at 14° from [01−1]": 11}, "hole_density_of_states_mass_mₑ": 2.8, "effective_density_of_valence_states_at_300_K_per_cm3": 1.2e+20, "valence_top_at": "near k = (0.02, 0.42, 0.16)", "distance_to_the_next_valence_band_eV": 0.7}, "ground_state": {"method": "r²SCAN", "program": "dft", "energy_above_hull_meV_per_atom": 49, "magnetic_order": "none"}, "notes_on_the_results": {"notes": ["The remaining notes are on the crystal's structure and ground state.", "The crystal's relaxation moved far from the starting structure."]}, "run_times": {"this_property": ["r²SCAN single point with band energies, 5 runs (10 atoms, 60 k-points): from 5 s (bands at 162 k-points) to 14 s (bands at 320 k-points) on 16 vCPUs, summing to 50 s.", "r²SCAN single point with band energies (10 atoms, 60 k-points, bands at 2 k-points): 12 s on 4 vCPUs (Intel Xeon).", "BoltzTraP2, band interpolation and Boltzmann transport (10 atoms, 2 bands, 646 irreducible k-points): 10 s on 4 vCPUs (AMD EPYC).", "Together these used 15 vCPU-minutes."]}}